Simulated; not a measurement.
{"material": "amorphous As₃₉Ge₆Te₅₅", "nominal_atomic_percent": {"As": 39.0, "Ge": 6.0, "Te": 55.0}, "how_its_cells_were_made": "A learned potential (a NEP) cooled 6 melts of about 100 atoms (starting temperature 1200 K) at 0.7 K/ps, under 0.3 GPa, and another, PET-MAD, annealed them. VASP, in r²SCAN+rVV10 without spin, then relaxed each glass's atoms and volume at 0 K. The melts were cooled under a load, which was chosen to bring six trial glasses near their measured densities. So fast a quench leaves more disorder than a real glass has, and the composition may really crystallise or unmix.", "cell": "Number 4 of 6. One cell's values scatter about the glass's.", "atoms_in_the_cell": {"As": 40, "Ge": 6, "Te": 56}, "structure": {"method": "A learned potential's quench, last relaxed in r²SCAN+rVV10 by our DFT code.", "cubic_cell_side_angstrom": 15.004, "positions_angstrom": {"As": [[9.74, 5.85, 3.61], [3.77, 9.45, 1.03], [7.74, 12.28, 7.56], [0.3, 5.44, 6.78], [12.78, 12.91, 1.37], [10.43, 1.34, 12.57], [12.85, 0.94, 13.1], [10.61, 9.14, 5.19], [6.81, 8.03, 10.62], [0.47, 13.28, 7.87], [14.23, 12.55, 12.98], [0.74, 6.43, 4.58], [11.36, 6.76, 5.3], [7.91, 6.57, 8.91], [2.4, 2.95, 13.43], [4.02, 11.69, 4.62], [11.2, 9.82, 7.55], [4.72, 5.78, 2.19], [9.47, 2.61, 14.47], [8.8, 14.19, 0.41], [5.79, 6.32, 4.37], [13.82, 9.42, 11.11], [9.61, 1.87, 3.09], [9.58, 14.01, 13.03], [3.58, 7.12, 13.58], [7.47, 3.54, 6.42], [6.34, 3.86, 8.62], [13.18, 12.23, 5.42], [9.77, 1.58, 8.94], [12.33, 13.68, 14.07], [14.27, 11.17, 7.42], [10.44, 0.95, 0.96], [11.3, 4.22, 14.99], [3.49, 13.84, 5.67], [3.42, 2.91, 10.26], [2.93, 9.49, 13.69], [3.04, 1.09, 11.87], [4.82, 13.66, 0.34], [5.7, 7.8, 1.1], [1.12, 13.09, 5.49]], "Ge": [[10.14, 6.98, 12.02], [14.12, 8.09, 13.36], [8.86, 10.15, 8.17], [5.69, 2.32, 2.91], [0.09, 1.54, 8.93], [1.81, 14.87, 2.85]], "Te": [[13.27, 6.46, 3.53], [2.84, 5.75, 7.49], [10.47, 6.86, 9.41], [12.73, 10.1, 3.97], [3.18, 9.17, 10.0], [7.64, 6.56, 12.6], [3.87, 7.58, 5.67], [12.09, 8.44, 0.39], [11.07, 12.4, 6.96], [4.71, 3.94, 12.39], [11.13, 0.25, 4.52], [2.7, 13.08, 13.84], [1.59, 8.08, 1.66], [8.25, 1.04, 6.85], [14.17, 7.71, 7.42], [7.3, 0.34, 3.5], [6.26, 11.53, 14.73], [6.25, 12.45, 3.39], [13.39, 2.65, 14.99], [8.47, 10.15, 10.78], [1.45, 4.07, 3.55], [5.96, 0.69, 14.02], [3.58, 1.59, 1.61], [0.91, 14.73, 0.28], [0.72, 4.3, 12.0], [0.83, 0.07, 10.94], [5.06, 3.33, 5.29], [8.32, 3.34, 10.25], [5.15, 1.52, 8.85], [14.55, 10.39, 14.66], [0.94, 10.76, 10.45], [13.49, 0.0, 7.58], [7.61, 8.23, 6.91], [12.93, 12.17, 10.77], [2.07, 1.86, 7.21], [2.59, 12.29, 2.49], [8.55, 12.17, 5.03], [10.26, 12.27, 1.56], [13.42, 3.47, 9.55], [1.11, 6.24, 14.38], [7.2, 14.5, 11.91], [1.36, 10.47, 5.98], [3.54, 6.53, 11.06], [10.62, 9.36, 13.08], [13.92, 6.98, 10.07], [6.77, 4.24, 1.47], [6.38, 8.8, 3.44], [11.78, 5.05, 12.54], [4.98, 10.55, 12.41], [3.95, 13.13, 8.18], [9.62, 7.15, 1.33], [11.52, 3.04, 7.58], [0.08, 2.34, 5.21], [5.51, 10.94, 7.67], [11.46, 3.87, 3.39], [13.34, 0.0, 2.94]]}}, "density": {"method": "The volume that VASP's r²SCAN+rVV10 gave after the learned potential's quench.", "known_error": "It was about 4% under the measured density in 32 chalcogenide glasses and films.", "g_per_cm3": 5.2}, "thermal_conductivity": {"method": "Calculated by the harmonic theory of Allen and Feldman, in r²SCAN+rVV10 without spin, by our plane-wave PAW DFT code. That relaxed the cell's atoms again at its volume, to 0.003 eV/Å, and found its force constants by perturbation theory, at 300 eV and Γ. They were interpolated to 4×4×4 wavevectors. The long-ranged forces of the Born charges are left out in this cell, where the filled and empty levels at that k-point, which may be a defect's, lie within 0.5 eV, and the levels there are smeared by 0.05 eV. A mode's diffusivity sums its couplings to the others by the heat flux, and we gave that sum's delta function a Gaussian's standard deviation of 0.31 meV, which is four spacings of the lower half of the modes. The modes have Bose–Einstein statistics, and the structure is frozen at every temperature. Anharmonicity, the long free paths of sound waves, any electrons' heat and a film's interfaces are left out.", "known_error": "It usually reads low, and it failed its check on changes. For about 35 chalcogenide glasses and films at room temperature, it gave a median of about 0.75 of the measured value, and 0.6 to 1.15 for eight in ten. Most bulk selenides read about 0.7, as did Ge₂Sb₂Te₅, the best-measured film, while one laboratory's films and two Te-rich glasses mostly read high. It followed the changes among bulk Ge–Ga–Se glasses, but among like tellurides it did worse than assuming none. Other temperatures are unchecked, and many such glasses soften or crystallise below 600 K.", "cautions": ["Some of these results are doubtful; see the notes after them."], "at_300_k_w_per_m_k": 0.118, "along_x_y_and_z_at_300_k_w_per_m_k": [0.121, 0.13, 0.103], "by_temperature_w_per_m_k": {"100 K": 0.111, "150 K": 0.115, "200 K": 0.117, "250 K": 0.118, "300 K": 0.118, "400 K": 0.118, "500 K": 0.119, "600 K": 0.119}, "notes_on_the_results": {"cautions": ["In this cell, some interpolated modes away from Γ are imaginary, and are left out."]}}, "run_times": ["r²SCAN+rVV10 relaxation, perturbation theory and Allen–Feldman sums in our DFT code (102 atoms): 3,086 s on 16 vCPUs (AMD EPYC)."]}